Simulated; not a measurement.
{"formula": "Rb2TlBiBr6", "space_group": "P2_1/c", "property": "electric field gradients and quadrupole couplings", "method": {"name": "r²SCAN+rVV10", "program": "dft", "known_error": "In our tests on 74 crystals, 83 quadrupole couplings of various elements lay typically 10% from the measured ones, and within 25% four times in five, though small ones can be far off."}, "notes": ["The gradients are for atoms at rest. Vzz is the tensor's principal value of largest size. A coupling is the size of eQVzz/h, for the isotope's tabulated quadrupole moment Q (Stone, IAEA, INDC(NDS)-0833, 2021, and for Bi arXiv:2503.19488). A site's number counts its element's sites in the structure's order. The gradients are calculated with harder PAW data than usual, which can change the gradients at elements other than Bi by about a tenth.", "Spin–orbit coupling is left out, which can move the gradients at and beside Tl and Bi. In our tests it moved some heavy elements' by next to nothing, and Bi's in Bi₂Se₃ by over half.", "The remaining notes are on the crystal's structure and ground state.", "Without spin–orbit coupling, the gap in r²SCAN+rVV10 of a compound of Pb, Bi or Po can be far wider than the real one, as it is in PbTe and Bi₂Te₃.", "With spin–orbit coupling a gap in r²SCAN+rVV10 is usually too narrow, so it needn't be nearer the real one than the gap without."], "structure": {"cell": {"a": 7.603, "b": 8.627, "c": 13.452, "beta": 122.35}, "sites": [["Rb", "4e", 0.2058, 0.0969, 0.751], ["Tl", "2a", 0, 0, 0], ["Bi", "2d", 0.5, 0, 0.5], ["Br", "4e", 0.1343, 0.168, 0.4479], ["Br", "4e", 0.283, 0.7091, 0.4392], ["Br", "4e", 0.3879, 0.0395, 0.2624]], "relaxed_in": "r²SCAN+rVV10", "starting_structure": "a calculated one from the Alexandria database"}, "values": {"sites": {"Rb": {"Vzz_1e21_V_per_m2": -1.82, "asymmetry": 0.61, "isotope": "87Rb", "quadrupole_coupling_size_MHz": 5.89, "highest_NQR_line_MHz": 3.12}, "Tl": {"Vzz_1e21_V_per_m2": 3.85, "asymmetry": 0.45}, "Bi": {"Vzz_1e21_V_per_m2": 2.91, "asymmetry": 0.7, "Vzz_axis": "towards a neighbouring Br", "isotope": "209Bi", "quadrupole_coupling_size_MHz": 29.7, "highest_NQR_line_MHz": 4.75}, "Br1": {"Vzz_1e21_V_per_m2": 22.1, "asymmetry": 0.01, "isotope": "79Br", "quadrupole_coupling_size_MHz": 165, "highest_NQR_line_MHz": 82.5}, "Br2": {"Vzz_1e21_V_per_m2": 23.2, "asymmetry": 0.08, "isotope": "79Br", "quadrupole_coupling_size_MHz": 174, "highest_NQR_line_MHz": 86.9}, "Br3": {"Vzz_1e21_V_per_m2": 22.2, "asymmetry": 0.19, "isotope": "79Br", "quadrupole_coupling_size_MHz": 165, "highest_NQR_line_MHz": 83.2}}}, "ground_state": {"method": "r²SCAN+rVV10", "program": "dft", "energy_above_hull_meV_per_atom": 18, "magnetic_order": "none"}, "notes_on_the_results": {"notes": ["By Löwdin's projections, Bi's p orbital along the axis of Vzz holds 0.67 electrons, and the two across it 0.68 each on average. These counts move charge from anions to cations, so they compare only between sites with like neighbours, and to about 0.03 electron. In our tests an imbalance of under 0.2 electron followed the gradient poorly."]}, "run_times": {"this_property": ["r²SCAN+rVV10 single point with electric field gradients (20 atoms, 60 k-points, 800 eV cutoff): 73 s on 16 vCPUs (Intel Xeon).", "r²SCAN+rVV10 single point (20 atoms, 60 k-points): 24 s on 16 vCPUs (Intel Xeon).", "Together these used 26 vCPU-minutes."]}}